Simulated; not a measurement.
{"formula": "AcMg2TaN4", "space_group": "Pmn2_1", "property": "orbital make-up of the electronic states", "method": {"name": "r²SCAN, with Löwdin's projections of the states", "program": "our DFT code", "known_error": "In our tests on 61 crystals, our DFT code and VASP agreed within 0.05 eV on a centre and 1 point on a share nine times in ten, but another choice of orbitals often changes a share by 10 to 60% of itself, and typically moves a centre by 0.1 eV, or by 0.3 for an early metal's d and 0.7 for a metal's p."}, "notes": ["Our DFT code projects the states on free atoms' orbitals, made orthogonal by Löwdin's method, and our own script averages over energy, so counts and shares are approximate.", "A shell's centre is the mean energy of the middle 80% of its filled states, over all its element's atoms, and its marks are the means around their 10% and 90% points. Its count includes its share of the bonds, so a formally empty shell has one too.", "What a shell has below the lowest energy that is counted, as in the 2s bands of N, O and F, is left out, so its count can be short.", "Energies are from the valence-band top, and states are counted down to −12 eV. A shell may have gaps between its marks, so its centre is a mean and needn't be a level. Weight in a distant band can pull a mark far out, and the centre too.", "The shares of the highest filled and the lowest empty state are means over any states that are degenerate with them. Those within 0.3 eV can differ, since a flatter band nearby can outweigh that state.", "The d shell of Ac is wide enough to take in part of the neighbours' states, so its weight in the filled states can be too high.", "The f shell of Ac is empty in the free atom, so its count is mixed in from other states, and its weight in the filled states depends much on the projection.", "r²SCAN puts the empty f levels of Ac too low, so their share of the lowest empty states can be too high.", "These states are calculated without spin–orbit coupling, which would split Ta 5d.", "The remaining notes are on the crystal's structure and ground state.", "The gap in r²SCAN is typically 20 to 30% too narrow, by our tests."], "caution": "Some of these results are doubtful; see the notes after them.", "structure": {"cell": {"a": 7.595, "b": 5.827, "c": 5.576}, "sites": [["Mg", "4b", 0.2492, 0.171, 0], ["Ac", "2a", 0, 0.3091, 0.4876], ["Ta", "2a", 0, 0.7004, 0.0045], ["N", "2a", 0, 0.3647, 0.9615], ["N", "2a", 0, 0.7315, 0.3527], ["N", "4b", 0.2083, 0.842, 0.8681]], "relaxed_in": "r²SCAN", "starting_structure": "a calculated one from the Alexandria database"}, "values": {"filled_shells": {"Ac 6d": {"electrons_per_atom": 1.6, "centre_eV": -2.41, "lower_mark_eV": -6.1, "upper_mark_eV": -0.8}, "Ac 5f": {"electrons_per_atom": 0.5, "centre_eV": -2.0, "lower_mark_eV": -5.3, "upper_mark_eV": -0.5}, "Ta 5d": {"electrons_per_atom": 3.0, "centre_eV": -2.79, "lower_mark_eV": -5.7, "upper_mark_eV": -1.6}, "N 2p": {"electrons_per_atom": 4.4, "centre_eV": -1.85, "lower_mark_eV": -3.5, "upper_mark_eV": -0.5}}, "shares_within_0.3_eV_of_the_valence_band_top_percent": {"N 2p": 86, "Ac 6d": 3, "Ac 5f": 2, "Ta 5d": 2, "the rest": 6}, "shares_within_0.3_eV_of_the_conduction_band_bottom_percent": {"Ac 5f": 10, "Ta 5d": 4, "N 2p": 4, "Ac 6d": 3, "the rest": 79}, "shares_of_the_highest_filled_state_percent": {"N 2p": 86, "Ac 6d": 4, "Ac 5f": 2, "Ta 5d": 2, "the rest": 7}, "shares_of_the_lowest_empty_state_percent": {"Ac 5f": 10, "N 2p": 3, "Ta 5d": 2, "Ac 6d": 1, "the rest": 84}}, "ground_state": {"method": "r²SCAN", "program": "our DFT code", "energy_above_hull_meV_per_atom": 6, "magnetic_order": "none"}, "notes_on_the_results": {"notes": ["The rest of the states lies in shells that aren't named, such as most elements' outer s, or in no orbital, as between the atoms. At the conduction-band bottom it is so large that the named shells are a poor description. Most metals' empty p shells aren't projected on, so their neighbours' counts and shares take in part of that weight."]}, "run_times": {"this_property": ["Our DFT code, r²SCAN single point with density of states (16 atoms, 100 k-points, 800-point k-mesh for the density of states): 44 s on 16 vCPUs (AMD EPYC)."]}}